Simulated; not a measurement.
{"formula": "In2GeTe4", "space_group": "I-42m", "property": "Seebeck coefficient against doping and temperature", "of": {"carriers": "electrons"}, "method": {"name": "Boltzmann equation at a constant relaxation time, on HSE06's bands with spin–orbit coupling, as our own script fitted them to its levels and r²SCAN's", "program": "The DFT code and BoltzTraP2 26.3.1", "known_error": "In our tests on five undoped semimetals at 300 K, it had the wrong sign in two, and missed the measured coefficients by 8 to 79 μV/K, while it gave another, Fe₂VAl, a false gap of about 1 eV. In later tests with the DFT code on ScAs and WSi₂, whose bands overlap by over 1 eV, it had the right signs, and missed their small coefficients by up to 7 μV/K. In our tests on 16 doped crystals with gaps under 1 eV in r²SCAN, it missed 66 measured coefficients by 20 μV/K in the median, and nine in ten by under 70."}, "notes": ["BoltzTraP2 interpolated the bands from 283 k-points that symmetry leaves distinct, and misses further points near the edges by about 1 meV.", "The undoped values hang on the gap, and the coefficient above all on the assumption that electrons and holes have the same relaxation time. At 300 K they hold only for a perfect crystal, since a real one's defects can outnumber so few carriers.", "Each mass is that of one parabolic band with as many electrons and the same conductivity or Seebeck coefficient. Those are of the electrons alone, and count the undoped crystal's own among them.", "The values without an axis are for grains of all orientations side by side.", "While one sign of carrier conducts, the coefficient depends on how the relaxation time changes with energy, and not on its length. The second set of values has scattering in proportion to the density of states, which in doped crystals missed measurements by more, nearly always falling short, and sometimes had the wrong sign.", "The highest power factor is sought among the dopings of 10¹⁷ to 10²¹ per cm³ that give the coefficient the carriers' own sign, and leave the Fermi level within 0.5 eV of the gap.", "Doping only moves the Fermi level in the static crystal's bands, which is crude at 10²¹ per cm³. Phonon drag and polarons are left out, and whether the crystal can be so doped or so heated isn't calculated."], "caution": "Some of these results are doubtful; see the notes after them.", "structure": {"cell": {"a": 6.245, "c": 12.823}, "sites": [["In", "4d", 0, 0.5, 0.25], ["Ge", "2a", 0, 0, 0], ["Te", "8i", 0.2165, 0.2165, 0.3846]], "relaxed_in": "r²SCAN+rVV10", "starting_structure": "a calculated one from the Alexandria database"}, "values": {"net_doping_per_cm3": [1e+18, 1e+19, 1e+20, 1e+21], "seebeck_coefficient_microvolt_per_K": {"300 K": [-385, -209, -74, -23], "600 K": [-146, -266, -138, -44], "900 K": [-82, -143, -180, -64]}, "seebeck_coefficient_with_scattering_by_density_of_states_microvolt_per_K": {"300 K": [-273, -120, -38, 4], "600 K": [-253, -208, -76, 7], "900 K": [-179, -182, -109, 3]}, "seebeck_coefficient_by_axis_microvolt_per_K": {"a": {"300 K": [-380, -207, -74, -25], "600 K": [-93, -255, -138, -49], "900 K": [-30, -101, -179, -71]}, "c": {"300 K": [-394, -214, -73, -19], "600 K": [-282, -288, -138, -34], "900 K": [-227, -244, -183, -48]}}, "conductivity_over_relaxation_time_1e18_per_ohm_m_s": {"300 K": [0.12, 1.1, 10, 68], "600 K": [0.52, 1.2, 9.7, 64], "900 K": [2.3, 2.6, 9.2, 59]}, "conductivity_over_relaxation_time_by_axis_1e18_per_ohm_m_s": {"a": {"300 K": [0.12, 1.1, 10, 67], "600 K": [0.56, 1.2, 9.6, 65], "900 K": [2.5, 2.7, 9.2, 61]}, "c": {"300 K": [0.11, 1.1, 10, 69], "600 K": [0.45, 1.2, 9.9, 64], "900 K": [1.8, 2.2, 9.2, 57]}}, "undoped_seebeck_coefficient_microvolt_per_K": {"300 K": -177, "600 K": -98, "900 K": -74}, "undoped_seebeck_coefficient_with_scattering_by_density_of_states_microvolt_per_K": {"300 K": -464, "600 K": -251, "900 K": -178}, "undoped_seebeck_coefficient_by_axis_microvolt_per_K": {"a": {"300 K": -105, "600 K": -38, "900 K": -21}, "c": {"300 K": -369, "600 K": -260, "900 K": -224}}, "undoped_conductivity_over_relaxation_time_1e18_per_ohm_m_s": {"300 K": 0.0098, "600 K": 0.49, "900 K": 2.3}, "undoped_conductivity_over_relaxation_time_by_axis_1e18_per_ohm_m_s": {"a": {"300 K": 0.011, "600 K": 0.54, "900 K": 2.5}, "c": {"300 K": 0.008, "600 K": 0.4, "900 K": 1.8}}, "undoped_carriers_of_each_sign_per_cm3": {"300 K": 5.7e+16, "600 K": 3.1e+18, "900 K": 1.6e+19}, "fermi_level_above_the_conduction_band_bottom_eV": {"300 K": [-0.04, 0.03, 0.16, 0.49], "600 K": [-0.08, -0.02, 0.14, 0.48], "900 K": [-0.07, -0.05, 0.1, 0.46]}, "conductivity_mass_in_electron_masses": {"300 K": [0.24, 0.25, 0.28, 0.42], "600 K": [0.27, 0.27, 0.29, 0.44], "900 K": [0.3, 0.3, 0.31, 0.47]}, "seebeck_mass_in_electron_masses": {"300 K": [0.44, 0.48, 0.55, 0.76], "600 K": [0.53, 0.54, 0.59, 0.73], "900 K": [0.59, 0.59, 0.62, 0.72]}, "highest_power_factor_over_relaxation_time_1e10_W_per_m_K2_s": {"300 K": 6.2, "600 K": 19, "900 K": 35}, "doping_at_that_power_factor_per_cm3": {"300 K": 4e+19, "600 K": 2e+20, "900 K": 3e+20}, "seebeck_coefficient_at_that_power_factor_microvolt_per_K": {"300 K": -122, "600 K": -104, "900 K": -124}, "gap_of_these_bands_eV": 0.29}, "ground_state": {"method": "r²SCAN+rVV10", "program": "dft", "energy_above_hull_meV_per_atom": 114, "magnetic_order": "none"}, "notes_on_the_results": {"notes": ["The bands are r²SCAN's, corrected by a fit to HSE06's own levels at 39 k-points. Near the edges the fit misses a point that is left out of it by about 3 meV, on average.", "The bands have a gap of 0.29 eV, against a gap of 0.04 eV in r²SCAN with spin–orbit coupling. HSE06 was made self-consistent on a thin k-mesh, which can widen a narrow gap by about 0.05 eV.", "Within 0.3 eV of their bottom, the conduction bands have minima at Γ (one valley), at the zone-boundary point k = (0.5, 0.5, 0) (2 valleys, 0.04 eV higher) and at the zone-boundary point k = (0, 0, 1) (one valley, 0.24 eV higher). Here k is in the reciprocal axes of the conventional cell. Valleys with a barrier of under 15 meV between them count as one.", "If the real crystal has a gap, even HSE06 may leave it too narrow or closed, since the structure was relaxed without one, which can move the bonds that set it.", "The undoped crystal's own electrons and holes change the coefficient by 10 μV/K or more up to 10¹⁹ per cm³ at 600 K and up to 10¹⁹ at 900 K, and the second set's often at heavier doping and lower temperature too. Those values hang on the gap, and on giving electrons and holes the same relaxation time.", "The remaining notes are on the crystal's structure and ground state.", "The ground state's bands, in r²SCAN+rVV10, touch or overlap only slightly, and that functional can close a real gap."]}, "run_times": {"this_property": ["r²SCAN single point, 3 runs (7 atoms): from 8 s (36 k-points) to 33 s (392 k-points) on 4 vCPUs (Intel Xeon), summing to 57 s.", "r²SCAN single point with band energies, 2 runs (7 atoms, 200 k-points): 23 s (bands at 9 k-points) and 57 s (bands at 100 k-points) on 4 vCPUs (Intel Xeon).", "r²SCAN single point with band energies (7 atoms, 200 k-points, bands at 280 k-points): 9 s on 16 vCPUs (AMD EPYC).", "r²SCAN+SOC single point with band energies, 9 runs (7 atoms, 200 k-points): from 8 s (bands at 12 k-points) to 75 s (bands at 74 k-points) on 16 vCPUs, summing to 4.1 min.", "Gaussian-process model of a hybrid's correction to the bands, 3 runs: 1 to 2 s each on 4 vCPUs (AMD EPYC), summing to 5 s.", "HSE06+SOC single point with band energies, 2 runs (7 atoms, 16 k-points, light settings): 60 s (bands at 15 k-points) and 2.8 min (bands at 19 k-points) on 16 vCPUs.", "BoltzTraP2, band interpolation and Boltzmann transport (7 atoms, 12 bands, 283 irreducible k-points): 12 s on 4 vCPUs (AMD EPYC).", "BoltzTraP2, band interpolation and search for valleys (7 atoms, 12 bands, 283 irreducible k-points): 8 s on 4 vCPUs (AMD EPYC).", "Together these used 2.3 vCPU-hours."]}}